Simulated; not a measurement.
{"material": "LaAu", "space_group": "Pnma (62)", "method": "Plane-wave PAW DFT in our DFT code, on a perfect, fully ordered crystal, which may really be disordered, or stable only at another pressure or temperature. The main method, r²SCAN, relaxed it at 0 K within its space group, and searched its primitive cell for a lower electronic or magnetic state. Its Fermi surface is in r²SCAN, PBEsol, LAK (the meta-GGA of Lebeda, Aschebrock and Kümmel), HSE06 and r²SCAN with spin–orbit coupling, all from that structure and any moments, with no further search. Spin–orbit coupling is left out unless it's named. The interpolated bands were cut into sheets at a row of energies, for a thermal mean at 295 K, and Chambers's formula was summed over the electrons' semiclassical orbits on them, without magnetic breakdown. Except in any section on phonons, the scattering isn't calculated. Every state is assumed to have either the same mean free path λ or the same relaxation time, whose size then cancels from the weak-field Hall coefficient. In r²SCAN, PBEsol, LAK, HSE06 and r²SCAN with spin–orbit coupling the sheets are the program's coarser ones, since the run with the usual ones failed. The Hall tensors for assumed scattering in r²SCAN, PBEsol, LAK, HSE06 and r²SCAN with spin–orbit coupling, at 295 K, and any bands' parts of them, come instead from further runs, in which our own code summed the weak-field limit of Chambers's formula over the sheets' triangles, with no orbits. Those sheets were cut at the usual accuracy.", "definitions": "The Hall tensor R is that of E = (R B) × J, and is negative for electrons. Its mean is a third of its trace. The Hall density is 1/|eR|, from that mean, and counts the carriers only for a single round pocket. ρλ is the resistivity times an equal path, and its mean is that of the mean conductivity. The Hall mobility is the size of the mean R over the mean resistivity, so in an anisotropic metal it mixes directions. It's left out where the anisotropy is extreme, or puts it above the mobility for every choice of axes. The ballistic conductance is per area of the named plane. x lies along a, y in the plane of a and b, and z at right angles to both.", "tests": "Our tests, as shares of a Hall tensor's largest component (or of 0.5e-10 m³/C, if that is more), for assumed scattering: in the main method, finer meshes and sheets moved about 4,000 metals' tensors at 0 K by a median 0.3%, about one in 100 by over 10%, and the worst by 56%. Our own sum over the triangles stands in for the orbits where the usual sheets failed, where ρλ differs over tenfold between directions, or where the tensors at 0 and 295 K lie very far apart. In PBEsol, VASP with BoltzTraP2 repeated 131 cells of up to 8 atoms within a median 2.5% for equal paths and 5% for equal times, though a tenth were over about 20% off, and the worst 73%. The finer settings moved the mean transverse magnetoresistance at 100 T nm by a median 0.3% of itself and up to 20%, where it's over 0.001%. HSE06's k-mesh is twice as coarse as the others', and neither it nor the phonons' meshes were tested.", "lab_check": "Our Hall coefficients missed their lab check, which was fixed beforehand for equal paths. In 15 nonmagnetic compounds at room temperature, two of them silicides and none an aluminide, the main method's differed from the measured ones by a median 59%, with one sign wrong, and 5 of 14 elements' signs were wrong too. For equal times the compounds' differed by 57%, with no sign wrong. With the phonons' own scattering they differed by 39%, with no sign wrong, in the 14 that gave a value. Most of the measurements are of films or were read off figures, and three doubtful ones were left out. Other studies of three of our worst misses, which we looked for only afterwards, differ from those used by up to tenfold and lie nearer to ours, so these figures may overstate our errors up to twofold.", "series": ["The Au–La system: Hall coefficients", "Crystals in Pnma with 4 Au and 4 X in the primitive cell: Hall coefficients"], "doubts": ["Some of these results are doubtful; see the notes after them."], "with_the_phonons'_scattering": "Its phonons weren't calculated, so its stability is unchecked too.", "Hall_coefficient_at_295_K_for_assumed_scattering_1e-10_m3_C": {"r²SCAN": {"equal_mean_free_paths": {"field along a": 2.43, "field along b": 0.464, "field along c": -4.04, "mean": -0.384}, "equal_relaxation_times": {"field along a": 6.79, "field along b": -2.27, "field along c": -7.68, "mean": -1.05}}, "PBEsol": {"equal_mean_free_paths": {"field along a": 0.326, "field along b": -0.979, "field along c": -5.5, "mean": -2.05}, "equal_relaxation_times": {"field along a": 5.87, "field along b": -2.79, "field along c": -8.37, "mean": -1.76}}, "LAK": {"equal_mean_free_paths": {"field along a": -0.404, "field along b": 0.588, "field along c": -7.16, "mean": -2.32}, "equal_relaxation_times": {"field along a": 5.34, "field along b": -1.7, "field along c": -7.93, "mean": -1.43}}, "HSE06": {"equal_mean_free_paths": {"field along a": -2.18, "field along b": -3.14, "field along c": -8.01, "mean": -4.44}, "equal_relaxation_times": {"field along a": 3.19, "field along b": -5.75, "field along c": -9.71, "mean": -4.09}}, "r²SCAN with spin–orbit coupling": {"equal_mean_free_paths": {"field along a": 3.44, "field along b": 3.29, "field along c": -2.11, "mean": 1.54}, "equal_relaxation_times": {"field along a": 5.7, "field along b": -4.72, "field along c": -9.85, "mean": -2.95}}}, "its_mean_for_equal_paths": {"sign": "The methods disagree on its sign.", "range_across_methods_1e-10_m3_C": 5.98, "as_percent_of_their_mean_size": 280.0, "equal_times_give_the_opposite_sign_in": ["r²SCAN with spin–orbit coupling"]}, "from_that_mean": {"PBEsol": {"sign": "as of electrons", "Hall_density_1e22_per_cm3": 3.04, "Hall_density_per_atom": 0.84, "Hall_mobility_for_each_nm_of_path_cm2_V_s": 0.842}, "LAK": {"sign": "as of electrons", "Hall_density_1e22_per_cm3": 2.69, "Hall_density_per_atom": 0.742, "Hall_mobility_for_each_nm_of_path_cm2_V_s": 0.963}, "HSE06": {"sign": "as of electrons", "Hall_density_1e22_per_cm3": 1.41, "Hall_density_per_atom": 0.388, "Hall_mobility_for_each_nm_of_path_cm2_V_s": 1.63}}, "by_band_in_r²SCAN_for_equal_paths": {"about": "The bands near the Fermi level, upwards in energy, but for those with next to no part. Two that a screw axis sticks together on a face of the zone count as one.", "bands": [{"percent_of_the_conductivity": 54.7, "part_of_the_mean_Hall_coefficient_1e-10_m3_C": 12.5}, {"percent_of_the_conductivity": 45.3, "part_of_the_mean_Hall_coefficient_1e-10_m3_C": -12.9}]}, "magnetoresistance": {"about": "The rise of the resistivity in a field, in % and to no finer than 0.001, for equal paths. It depends only on the field times the path. A mean is over fields and currents along x, y and z. These values have no lab check.", "transverse_mean": {"r²SCAN": {"100 T nm": 4.6, "1000 T nm": 110.0}, "PBEsol": {"100 T nm": 4.8, "1000 T nm": 110.0}, "LAK": {"100 T nm": 4.7, "1000 T nm": 110.0}, "HSE06": {"100 T nm": 5.0, "1000 T nm": 110.0}, "r²SCAN with spin–orbit coupling": {"100 T nm": 4.4, "1000 T nm": 120.0}}, "longitudinal_mean": {"r²SCAN": {"100 T nm": 2.0, "1000 T nm": 29.0}, "PBEsol": {"100 T nm": 2.0, "1000 T nm": 29.0}, "LAK": {"100 T nm": 2.0, "1000 T nm": 28.0}, "HSE06": {"100 T nm": 2.2, "1000 T nm": 27.0}, "r²SCAN with spin–orbit coupling": {"100 T nm": 1.6, "1000 T nm": 27.0}}, "in_r²SCAN_at_100_T_nm": {"field along x": {"current along x": 2.1, "current along y": 5.3, "current along z": 5.5}, "field along y": {"current along x": 5.1, "current along y": 2.5, "current along z": 3.7}, "field along z": {"current along x": 4.4, "current along y": 3.7, "current along z": 1.5}}}, "Fermi_surface": {"r²SCAN": {"rho_lambda_1e-16_ohm_m2": {"along a": 23.6, "along b": 28.7, "along c": 20.5, "mean": 23.8}, "mean_speed_1e5_m_s": 3.7, "ballistic_conductance_1e15_S_m2": {"(001)": 0.34, "(100)": 0.3, "(010)": 0.282, "(110)": 0.294, "(101)": 0.343, "(011)": 0.304, "(111)": 0.311}}, "PBEsol": {"rho_lambda_1e-16_ohm_m2": {"along a": 23.9, "along b": 27.7, "along c": 22.1, "mean": 24.4}, "mean_speed_1e5_m_s": 3.48, "ballistic_conductance_1e15_S_m2": {"(001)": 0.32, "(100)": 0.295, "(010)": 0.284, "(110)": 0.294, "(101)": 0.329, "(011)": 0.298, "(111)": 0.306}}, "LAK": {"rho_lambda_1e-16_ohm_m2": {"along a": 23.6, "along b": 28.3, "along c": 21.5, "mean": 24.1}, "mean_speed_1e5_m_s": 3.8, "ballistic_conductance_1e15_S_m2": {"(001)": 0.326, "(100)": 0.299, "(010)": 0.282, "(110)": 0.294, "(101)": 0.335, "(011)": 0.3, "(111)": 0.307}}, "HSE06": {"rho_lambda_1e-16_ohm_m2": {"along a": 27.4, "along b": 31.4, "along c": 24.0, "mean": 27.3}, "mean_speed_1e5_m_s": 4.54, "ballistic_conductance_1e15_S_m2": {"(001)": 0.292, "(100)": 0.26, "(010)": 0.252, "(110)": 0.26, "(101)": 0.296, "(011)": 0.268, "(111)": 0.274}}, "r²SCAN with spin–orbit coupling": {"rho_lambda_1e-16_ohm_m2": {"along a": 38.0, "along b": 36.0, "along c": 27.6, "mean": 33.2}, "mean_speed_1e5_m_s": 3.22, "ballistic_conductance_1e15_S_m2": {"(001)": 0.25, "(100)": 0.195, "(010)": 0.214, "(110)": 0.216, "(101)": 0.241, "(011)": 0.227, "(111)": 0.227}}}, "at_0_K": {"Hall_coefficient_1e-10_m3_C": {"r²SCAN": {"equal_mean_free_paths": {"field along a": 3.96, "field along b": 0.026, "field along c": -1.08, "mean": 0.968}, "equal_relaxation_times": {"field along a": 10.7, "field along b": -1.91, "field along c": -5.7, "mean": 1.04}}}, "largest_change_of_a_component_with_finer_meshes_and_sheets_in_r²SCAN": {"equal_mean_free_paths": {"1e-10_m3_C": 0.022, "percent_of_the_largest_component": 0.6}, "equal_relaxation_times": {"1e-10_m3_C": 0.016, "percent_of_the_largest_component": 0.1}}}, "copper_calculated_likewise": {"Hall_coefficient_at_295_K_1e-10_m3_C": {"with_the_phonons'_scattering": {"r²SCAN": -0.399, "PBEsol": -0.389, "RPBE": -0.477}, "equal_mean_free_paths": {"r²SCAN": -0.357, "PBEsol": -0.358, "LAK": -0.35, "HSE06": -0.375}, "equal_relaxation_times": {"r²SCAN": -0.452, "PBEsol": -0.453, "LAK": -0.444, "HSE06": -0.472}}, "transverse_magnetoresistance_at_100_T_nm_percent": {"r²SCAN": 0.027, "PBEsol": 0.027, "LAK": 0.027, "HSE06": 0.028}}, "structure_in_r²SCAN": {"conventional_cell": {"lengths_A": [7.6329, 4.8718, 5.9394], "angles_deg": [90.0, 90.0, 90.0]}, "primitive_vectors_A": [[7.6329, 0.0, 0.0], [0.0, 4.8718, 0.0], [0.0, 0.0, 5.9394]], "fractional_sites": [["La", 0.1871, 0.25, 0.1464], ["La", 0.3129, 0.75, 0.6464], ["La", 0.8129, 0.75, 0.8536], ["La", 0.6871, 0.25, 0.3536], ["Au", 0.0407, 0.25, 0.6513], ["Au", 0.4593, 0.75, 0.1513], ["Au", 0.9593, 0.75, 0.3487], ["Au", 0.5407, 0.25, 0.8487]]}, "notes_on_the_results": {"doubts": ["In HSE06 the program warned of a possible lower state, with a gap or unpaired spins, though true metals can get that warning too. None was searched for.", "For a field along at least one axis, the Hall coefficient's sign depends on the scattering.", "In r²SCAN its bands' parts of the mean Hall coefficient for equal paths nearly cancel, so unequal scattering could change even its sign."]}, "run_times": ["r²SCAN relaxation of the crystal, with a search for lower electronic states, in our DFT code (8 atoms): 131 s on 32 vCPUs (AMD EPYC).", "r²SCAN Fermi sheets at 295 K, with their orbits in a magnetic field, in our DFT code, in which at least one calculation stopped for want of memory: 115 s on 16 vCPUs (AMD EPYC).", "r²SCAN Fermi sheets at 295 K, with their orbits in a magnetic field, in our DFT code (8 atoms): 122 s on 16 vCPUs (Intel Xeon).", "r²SCAN Fermi sheets at 0 K, with their orbits in a magnetic field, in our DFT code, 2 runs (8 atoms): 53 to 92 s each on 16 vCPUs (AMD EPYC, Intel Xeon).", "PBEsol Fermi sheets at 295 K, with their orbits in a magnetic field, in our DFT code, in which at least one calculation stopped for want of memory: 268 s on 16 vCPUs (Intel Xeon).", "PBEsol Fermi sheets at 295 K, with their orbits in a magnetic field, in our DFT code (8 atoms): 76 s on 16 vCPUs (Intel Xeon).", "LAK Fermi sheets at 295 K, with their orbits in a magnetic field, in our DFT code, in which at least one calculation stopped for want of memory: 167 s on 16 vCPUs (Intel Xeon).", "LAK Fermi sheets at 295 K, with their orbits in a magnetic field, in our DFT code (8 atoms): 123 s on 16 vCPUs (Intel Xeon).", "HSE06 Fermi sheets at 295 K, with their orbits in a magnetic field, in our DFT code, in which at least one calculation stopped for want of memory: 438 s on 16 vCPUs (Intel Xeon).", "HSE06 Fermi sheets at 295 K, with their orbits in a magnetic field, in our DFT code (8 atoms): 88 s on 16 vCPUs (Intel Xeon).", "r²SCAN with spin–orbit coupling Fermi sheets at 295 K, with their orbits in a magnetic field, in our DFT code, in which at least one calculation stopped for want of memory: 537 s on 16 vCPUs (Intel Xeon).", "r²SCAN with spin–orbit coupling Fermi sheets at 295 K, with their orbits in a magnetic field, in our DFT code (8 atoms): 104 s on 16 vCPUs (AMD EPYC).", "r²SCAN Fermi sheets at 295 K, for the sum over their triangles, in our DFT code (8 atoms): 684 s on 16 vCPUs (Intel Xeon).", "PBEsol Fermi sheets at 295 K, for the sum over their triangles, in our DFT code (8 atoms): 896 s on 16 vCPUs (Intel Xeon).", "LAK Fermi sheets at 295 K, for the sum over their triangles, in our DFT code (8 atoms): 375 s on 16 vCPUs (AMD EPYC).", "HSE06 Fermi sheets at 295 K, for the sum over their triangles, in our DFT code (8 atoms): 794 s on 16 vCPUs (Intel Xeon 6975P-C).", "r²SCAN with spin–orbit coupling Fermi sheets at 295 K, for the sum over their triangles, in our DFT code (8 atoms): 1,379 s on 16 vCPUs (Intel Xeon)."]}